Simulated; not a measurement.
{"formula": "As2Te2S", "space_group": "R-3m", "property": "spin–orbit splittings at the band edges", "method": {"name": "r²SCAN with spin–orbit coupling", "program": "dft", "known_error": "In our tests on 11 semiconductors with no atom heavier than tellurium, r²SCAN's split-off energies were typically 5% under the measured ones (in Carrier and Wei, arXiv:cond-mat/0403409), while its gaps are usually too narrow, and its spin splittings have had only one test against measurement (Sakano et al., arXiv:1205.3005)."}, "notes": ["The bands, and so the gap, were made self-consistent with spin–orbit coupling, with no atom moved.", "The crystal has an inversion, which with time reversal keeps every level twofold, so no band's spins are split.", "Coordinates of k are in the reciprocal axes of the conventional cell.", "The remaining notes are on the crystal's structure and ground state.", "Without spin–orbit coupling, a narrow gap in r²SCAN+rVV10 of a compound of Sb, Te, Hg or Tl can be too wide as well as too narrow.", "With spin–orbit coupling a gap in r²SCAN+rVV10 is usually too narrow, so it needn't be nearer the real one than the gap without."], "values": {"r²SCAN_gap_without_the_coupling_eV": 0.78, "r²SCAN_gap_with_the_coupling_eV": 0.59, "valence_top_at": "near k = (0, 0.2, 1.45)", "conduction_bottom_at": "Γ", "valence_spin_splitting_meV": 0, "valence_spin_splitting_coefficient_α_eV_Å": 0, "conduction_spin_splitting_meV": 0, "conduction_spin_splitting_coefficient_α_eV_Å": 0}, "structure": {"cell": {"a": 3.903, "c": 29.141}, "sites": [["As", "6c", 0, 0, 0.3867], ["Te", "6c", 0, 0, 0.2241], ["S", "3a", 0, 0, 0]], "relaxed_in": "r²SCAN+rVV10", "starting_structure": "a calculated one from the Alexandria database"}, "ground_state": {"method": "r²SCAN+rVV10", "program": "dft", "energy_above_hull_meV_per_atom": 31, "magnetic_order": "none"}, "notes_on_the_results": {"notes": ["Without the coupling, neither edge is a threefold level that lies clear of the other bands, so no split-off energy is given."]}, "run_times": {"this_property": ["r²SCAN single point, 2 runs (5 atoms): 4 s (100 k-points) and 7 s (432 k-points) on 4 vCPUs (Intel Xeon).", "r²SCAN single point with band energies, 3 runs (5 atoms, 242 k-points): from 7 s (bands at 38 k-points) to 12 s (bands at 105 k-points) on 4 vCPUs (Intel Xeon), summing to 28 s.", "r²SCAN+SOC single point with band energies (5 atoms, 121 k-points, with a search for the band edges over many further k-points): 38 s on 16 vCPUs (AMD EPYC).", "Together these used 13 vCPU-minutes."]}}